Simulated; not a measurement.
{"formula": "Ag4Zn3Al", "space_group": "I4/mmm", "property": "orbital make-up of the electronic states", "method": {"name": "r²SCAN, with Löwdin's projections of the states", "program": "our DFT code", "known_error": "In our tests on 61 crystals, our DFT code and VASP agreed within 0.05 eV on a centre and 1 point on a share nine times in ten, but another choice of orbitals often changes a share by 10 to 60% of itself, and typically moves a centre by 0.1 eV, or by 0.3 for an early metal's d and 0.7 for a metal's p."}, "notes": ["Our DFT code projects the states on free atoms' orbitals, made orthogonal by Löwdin's method, and our own script averages over energy, so counts and shares are approximate.", "A shell's centre is the mean energy of the middle 80% of its filled states, over all its element's atoms, and its marks are the means around their 10% and 90% points. Its count includes its share of the bonds, so a formally empty shell has one too.", "In our tests against measurement (in arXiv:1505.05245 and arXiv:2007.11150), r²SCAN put the d states of Zn and Cd 1.6 to 3.2 eV too high.", "Energies are from the Fermi level, and states are counted down to −12 eV, or −17 for Zn 3d and Al 3p. A shell may have gaps between its marks, so its centre is a mean and needn't be a level. Weight in a distant band can pull a mark far out, and the centre too.", "Densities of states are of both spins, and are converged to about 5%, except beside narrow peaks and in dips. Those at the Fermi level are averaged over about 0.1 eV, so beside a steep edge they take in its tail."], "caution": "Some of these results are doubtful; see the notes after them.", "values": {"filled_shells": {"Ag 4d": {"electrons_per_atom": 9.8, "centre_eV": -5.63, "lower_mark_eV": -7.1, "upper_mark_eV": -4.5}, "Zn 3d": {"electrons_per_atom": 10.0, "centre_eV": -7.94, "lower_mark_eV": -8.2, "upper_mark_eV": -7.1}, "Al 3p": {"electrons_per_atom": 3.0, "centre_eV": -3.7, "lower_mark_eV": -7.7, "upper_mark_eV": -0.7}}, "states_at_the_fermi_level_per_eV_per_atom": 0.23, "mean_states_per_eV_per_atom_in_ranges_from_the_fermi_level": {"−1.5 to 0 eV": 0.26, "−0.3 to 0 eV": 0.24, "0 to 0.3 eV": 0.22, "0 to 1.5 eV": 0.25}, "shares_at_the_fermi_level_percent": {"Al 3p": 23, "Ag 4d": 8, "Zn 3d": 1, "the rest": 67}, "states_at_the_fermi_level_per_eV_per_atom_of_its_element": {"Ag 4d": 0.039, "Zn 3d": 0.005, "Al 3p": 0.44}}, "structure": {"cell": {"a": 4.136, "c": 14.661}, "sites": [["Ag", "8g", 0, 0.5, 0.1253], ["Zn", "2a", 0, 0, 0], ["Zn", "4e", 0, 0, 0.2497], ["Al", "2b", 0, 0, 0.5]], "relaxed_in": "r²SCAN", "starting_structure": "a calculated one from the Alexandria database"}, "ground_state": {"method": "r²SCAN", "program": "our DFT code", "energy_above_hull_meV_per_atom": 29, "magnetic_order": "none"}, "notes_on_the_results": {"notes": ["Within 1.5 eV of the Fermi level the density of states, per eV and atom and averaged over about 0.1 eV, is highest (0.31) at the lower end of that range. Within 1.5 eV of the Fermi level it is lowest (0.20) at +0.40 eV.", "The rest of the states lies in shells that aren't named, such as most elements' outer s, or in no orbital, as between the atoms. At the Fermi level it is so large that the named shells are a poor description. Most metals' empty p shells aren't projected on, so their neighbours' counts and shares take in part of that weight.", "The remaining notes are on the crystal's structure and ground state.", "The crystal's relaxation moved far from the starting structure.", "The crystal's relaxation began in space group Immm with 8 atoms in the primitive cell, and ended within 0.03 Å of the higher symmetry of space group I4/mmm."]}, "run_times": {"this_property": ["Our DFT code, r²SCAN single point with density of states (8 atoms, 9×9×9 k-mesh, 17×17×17 k-mesh for the density of states): 57 s on 16 vCPUs (Intel Xeon)."]}}